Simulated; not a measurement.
{"material": "I-43d Cu₁₅Si₄(110) on Pm-3m YZn(110)", "family": "joints between two conductors", "design": {"substrate": "YZn", "film": "Cu15Si4", "fit": 1}, "method": "One abrupt interface between two stoichiometric slabs in vacuum, at 0 K, with the film strained to the substrate. Indices are on the axes of each space group's standard setting. Each crystal was relaxed beforehand in r²SCAN+rVV10 in VASP. The learned potential PET-MAD ranked its faces and endings, and with D3 chose the arrangement, and but for magnetic metals and some other magnets set the film's thinning and inner displacements and each slab's far face, which DFT holds as they are. r²SCAN+rVV10 in our DFT code (PAW, 480 eV, dipole correction) relaxed up to 6 Å on each side of the interface, and the same atoms of each slab alone, for up to three pairs of endings. The values are those of the pair with the highest work of separation less the cost of its two cuts, which is the potential's less what the bare slabs gain in DFT.", "check_against_measurements": {"summary": "The works were compared with published values for 30 pairs. The 6 pairs of solid elements, whose values rest on estimated surface energies, were 0.27 J/m² off (root mean square), but the 24 of a metal on a carbide, nitride or boride, mostly measured as liquid drops and then raised by 28% (the median by which the solid metals' calculated surface energies exceed their liquids' measured surface tensions), were 1.3 J/m² too high on average, and their differences hardly beat predicting none (1.15 against 1.26 J/m²). The work functions of 41 faces, nearly all of elements, were 0.31 eV off, and 0.11 eV too low on average. Works between other compounds, and the distance, are unchecked. About a fifth of the library was added after this comparison: most of its magnets, ordered alloys and semimetals, every crystal of over 24 atoms, and those with Pr, Nd or a noble gas.", "properties": {"work of separation": {"bar": "missed, with an error in a change of 1.18 J/m², against a bar of 0.45 and 1.44 for predicting no change", "least_change_taken_as_resolved": "1.45 J/m²"}, "contact potential": {"bar": "missed, with an error in a change of 0.41 eV, against a bar of 0.30 and 0.82 for predicting no change", "least_change_taken_as_resolved": "0.45 eV"}}}, "warnings": ["Only those faces of Cu₁₅Si₄ that have small cells were tried, so it may have one of lower energy.", "Nothing tests how far the two crystals would react in time, or whether this interface could be grown. Other faces, endings or oxygen contents can give very different values."], "substrate": {"formula": "YZn", "space_group": "Pm-3m", "lattice_lengths_A": [3.553, 3.553, 3.553], "face": "(110)", "cells_in_the_ending": 1, "outer_planes_before_relaxing": "YZn, YZn at 2.5 Å", "on_the_relaxed_bare_face": "each element's outermost atom lies at a depth of 0.0 Å for Y and 0.1 Å for Zn", "bare_work_function_eV": 3.72}, "film": {"formula": "Cu15Si4", "space_group": "I-43d", "lattice_lengths_A": [9.591, 9.591, 9.591], "face": "(110)", "cells_in_the_ending": 1, "outer_planes_before_relaxing": "Cu₃, Cu₂Si at 0.5 Å, Si₂ at 1.0 Å, Cu₂Si at 1.5 Å", "on_the_relaxed_bare_face": "each element's outermost atom lies at a depth of 0.0 Å for Cu and 0.2 Å for Si", "note": "The lattice lengths are the unstrained crystal's, and the bare levels the strained film's.", "bare_work_function_eV": 4.69}, "fit": "1 cell of Cu₁₅Si₄(110) on 4 of YZn(110), with [1-11] along [1-12], in 71.4 Å² and 116 atoms; the film is strained by +4.8% and +4.8% in the plane and −3.1% along its normal", "values": {"work_of_separation_J_per_m2": 3.1, "shortest_distance_across_A": 2.39, "contact_potential_eV": 0.97}, "standard_errors": {"work_of_separation_J_per_m2": 0.01, "contact_potential_eV": 0.04, "shortest_distance_across_A": 0.01}, "definitions": {"work_of_separation_J_per_m2": "The energy to part the interface into two relaxed slabs, with the film still strained.", "shortest_distance_across_A": "The shortest distance between an atom of the substrate and one of the film.", "contact_potential_eV": "The film's work function less the substrate's, on the bare faces that join.", "standard_errors": "Rough allowances for tied endings, a field in a slab, charge in r²SCAN's bands or a semimetal's gap on the k-mesh. They aren't statistical, and leave out the method's own error."}, "search": ["the learned potential PET-MAD, with D3's dispersion, relaxed 30 placings of 3 pairs of endings, and has a work of separation of 3.39 J/m² for this one", "YZn ends, before relaxing and in one cell of its face, in YZn, YZn at 2.5 Å", "Cu₁₅Si₄ ends, before relaxing and in one cell of its face, in Cu₃, Cu₂Si at 0.5 Å, Si₂ at 1.0 Å, Cu₂Si at 1.5 Å"], "other_endings": ["in the same DFT with Cu₁₅Si₄ ending in Cu₂, Cu₂ at 0.4 Å, Cu at 0.7 Å, Cu₃ at 1.1 Å, which ranks 0.06 J/m² behind: contact potential +0.89 eV and work of separation 3.07 J/m², with a bare work function of 4.61 eV for Cu₁₅Si₄ and Cu–Zn nearest across (its joined cell's furthest atom, of Cu, moved 0.79 Å; less sure, for a rearranged bare slab)", "in the same DFT with Cu₁₅Si₄ ending in Cu, Cu₃ at 0.5 Å, Cu₂Si at 0.9 Å, Si₂ at 1.4 Å (the cut goes through a plane of Cu₂, and leaves it partly filled, with Cu), which ranks 0.13 J/m² behind: contact potential +1.04 eV and work of separation 3.02 J/m², with a bare work function of 4.76 eV for Cu₁₅Si₄ and Cu–Zn nearest across (its joined cell's furthest atom, of Cu, moved 1.59 Å; less sure, for a rearranged joined cell, a rearranged bare slab and a slab that may have changed form)", "another pair of endings ties with the first, in this ranking or in the potential's alone, so its values could have come first"], "bonding": "shortest distance across 2.39 Å (Cu–Zn, the film's atom first); contacts within 1.17 times their covalent radii and 0.7 Å of both atoms' shortest: Cu–Zn 11.2 per nm² at 2.39–2.84 Å, Si–Zn 2.8 per nm² at 2.46–2.69 Å, Cu–Y 15.4 per nm² at 2.74–3.12 Å, Si–Y 8.4 per nm² at 2.95–3.24 Å", "structure": {"cell_A": [[7.106, 5.025, 0.0], [-7.106, 5.025, 0.0], [0.0, 0.0, 38.4]], "symbols": "Y Zn Y Zn Y Zn Y Zn Y Zn Y Zn Y Zn Y Zn Y Zn Y Zn Y Zn Y Zn Y Zn Y Zn Y Zn Y Zn Y Zn Y Zn Y Zn Y Zn Cu Cu Cu Cu Cu Cu Cu Cu Si Cu Cu Si Si Cu Cu Si Cu Cu Cu Cu Cu Cu Cu Cu Cu Cu Cu Si Cu Cu Si Si Cu Cu Si Cu Cu Cu Cu Cu Cu Cu Cu Cu Cu Cu Si Cu Cu Si Si Cu Cu Si Cu Cu Cu Cu Cu Cu Cu Cu Cu Cu Cu Si Cu Cu Si Si Cu Cu Si Cu Cu Cu", "substrate_atoms": 40, "positions_from_the_learned_potential_A": [[-3.56, 5.02, 7.42], [-1.78, 7.53, 7.48], [-3.55, 7.53, 9.92], [-1.77, 5.02, 9.87], [-3.55, 5.02, 12.41], [-1.78, 7.54, 12.41], [3.46, 2.5, 14.89], [-1.77, 5.02, 15.17], [-3.58, 5.07, 17.75], [-1.91, 7.58, 17.09], [-0.0, 10.04, 7.42], [1.77, 2.51, 7.48], [0.0, 2.51, 9.92], [-5.33, 5.02, 9.87], [0.0, 0.0, 12.41], [1.78, 2.51, 12.41], [0.0, 2.5, 14.93], [-5.29, 4.97, 15.05], [0.08, 9.83, 17.54], [1.59, 2.56, 17.43], [-0.0, 5.02, 7.42], [1.77, 7.53, 7.48], [0.0, 7.53, 9.92], [1.78, 5.02, 9.87], [0.0, 5.02, 12.41], [1.78, 7.54, 12.41], [0.0, 7.51, 14.82], [1.72, 5.06, 15.03], [0.0, 5.37, 17.74], [2.03, 7.6, 17.08], [3.55, 5.02, 7.42], [-1.78, 2.51, 7.48], [3.56, 7.53, 9.92], [5.33, 5.02, 9.87], [3.55, 5.02, 12.41], [-1.78, 2.51, 12.41], [-3.51, 2.52, 14.76], [5.37, 4.97, 14.96], [3.59, 5.12, 17.4], [-1.84, 2.74, 17.14], [-4.47, 4.84, 30.98], [-1.9, 5.23, 30.89], [0.1, 9.61, 30.79], [0.67, 5.75, 30.84], [4.68, 4.39, 30.67], [1.26, 1.75, 30.55], [-2.94, 3.08, 30.31], [-3.4, 7.13, 30.43], [1.68, 7.86, 30.2], [-0.92, 7.5, 30.19], [-0.02, 3.64, 29.83], [-1.03, 1.46, 29.93], [2.41, 4.02, 30.0], [3.89, 6.07, 29.08], [-3.37, 5.15, 28.86], [-0.95, 5.56, 28.81], [-5.89, 4.81, 28.66], [1.56, 5.85, 28.66], [5.8, 4.51, 28.53], [2.03, 2.29, 28.31], [-1.8, 3.1, 28.14], [-2.47, 7.33, 28.0], [2.73, 8.02, 27.94], [0.04, 7.55, 27.84], [3.14, 4.3, 27.45], [-0.15, 1.36, 27.38], [0.38, 4.26, 27.26], [-4.54, 5.51, 26.85], [-2.07, 5.14, 26.76], [4.52, 6.31, 26.59], [-1.63, 8.89, 26.33], [1.92, 6.38, 26.41], [0.95, 8.85, 26.07], [1.43, 2.57, 25.85], [-1.01, 3.0, 25.79], [-3.17, 7.09, 25.54], [-3.69, 3.47, 25.54], [-0.49, 6.84, 25.36], [3.39, 4.83, 25.02], [-0.67, 0.53, 24.87], [0.75, 4.74, 24.73], [-4.93, 5.55, 24.59], [-1.87, 4.83, 24.44], [1.99, 6.86, 24.15], [-1.91, 8.54, 23.98], [-2.42, 2.09, 23.94], [2.53, 3.0, 23.69], [0.11, 2.55, 23.67], [0.57, 8.86, 23.34], [-0.34, 6.38, 23.06], [-3.93, 3.89, 23.09], [-2.96, 6.37, 22.92], [3.61, 5.13, 22.52], [6.01, 5.49, 22.52], [1.18, 4.53, 22.28], [-5.37, 5.91, 22.23], [-1.48, 4.35, 22.12], [1.81, 7.28, 21.79], [-1.41, 8.1, 21.7], [-2.68, 2.25, 21.48], [2.99, 2.97, 21.36], [-0.12, 2.29, 21.3], [-4.16, 4.26, 20.67], [-0.04, 5.93, 20.65], [0.25, 9.69, 20.61], [2.5, 5.54, 20.26], [4.89, 5.03, 20.16], [-2.5, 6.14, 20.4], [-1.65, 3.96, 19.79], [1.78, 1.3, 19.79], [1.16, 3.7, 19.73], [1.33, 7.67, 19.38], [-1.08, 7.89, 19.4], [3.75, 7.34, 19.12], [3.56, 2.84, 19.0], [-0.66, 1.94, 19.03]], "relaxed_positions_A": [[-3.56, 5.02, 7.42], [-1.78, 7.53, 7.48], [-3.55, 7.53, 9.92], [-1.77, 5.02, 9.87], [-3.55, 5.02, 12.41], [-1.78, 7.54, 12.41], [3.47, 2.5, 14.87], [-1.77, 5.01, 15.18], [-3.58, 5.07, 17.69], [-1.91, 7.6, 17.1], [-0.0, 10.04, 7.42], [1.77, 2.51, 7.48], [0.0, 2.51, 9.92], [-5.33, 5.02, 9.87], [0.0, 0.0, 12.41], [1.78, 2.51, 12.41], [0.01, 2.5, 14.91], [-5.27, 4.96, 15.04], [0.09, 9.84, 17.5], [1.62, 2.55, 17.41], [-0.0, 5.02, 7.42], [1.77, 7.53, 7.48], [0.0, 7.53, 9.92], [1.78, 5.02, 9.87], [0.0, 5.02, 12.41], [1.78, 7.54, 12.41], [-0.0, 7.52, 14.81], [1.7, 5.08, 15.02], [0.0, 5.35, 17.7], [2.04, 7.59, 17.08], [3.55, 5.02, 7.42], [-1.78, 2.51, 7.48], [3.56, 7.53, 9.92], [5.33, 5.02, 9.87], [3.55, 5.02, 12.41], [-1.78, 2.51, 12.41], [-3.51, 2.52, 14.74], [5.36, 4.96, 14.96], [3.59, 5.11, 17.37], [-1.85, 2.71, 17.12], [-4.49, 4.84, 30.99], [-1.92, 5.23, 30.91], [0.08, 9.61, 30.81], [0.65, 5.74, 30.86], [4.66, 4.39, 30.68], [1.24, 1.75, 30.57], [-2.96, 3.07, 30.33], [-3.42, 7.13, 30.44], [1.66, 7.85, 30.21], [-0.94, 7.49, 30.21], [-0.04, 3.64, 29.84], [-1.05, 1.46, 29.94], [2.4, 4.02, 30.02], [3.87, 6.06, 29.1], [-3.39, 5.14, 28.88], [-0.97, 5.55, 28.83], [-5.9, 4.8, 28.68], [1.54, 5.84, 28.68], [5.78, 4.51, 28.54], [2.02, 2.28, 28.32], [-1.82, 3.09, 28.16], [-2.49, 7.33, 28.01], [2.71, 8.02, 27.95], [0.03, 7.54, 27.86], [3.12, 4.29, 27.47], [-0.16, 1.36, 27.39], [0.37, 4.25, 27.28], [-4.56, 5.51, 26.87], [-2.08, 5.13, 26.78], [4.5, 6.31, 26.61], [-1.65, 8.88, 26.35], [1.9, 6.37, 26.43], [0.93, 8.85, 26.09], [1.41, 2.57, 25.87], [-1.02, 2.99, 25.81], [-3.19, 7.08, 25.55], [-3.71, 3.47, 25.55], [-0.51, 6.84, 25.38], [3.37, 4.82, 25.04], [-0.68, 0.52, 24.89], [0.74, 4.73, 24.75], [-4.95, 5.55, 24.6], [-1.89, 4.83, 24.45], [1.98, 6.87, 24.15], [-1.92, 8.53, 23.98], [-2.44, 2.08, 23.93], [2.51, 2.99, 23.69], [0.1, 2.54, 23.67], [0.56, 8.85, 23.34], [-0.35, 6.36, 23.06], [-3.94, 3.87, 23.09], [-2.96, 6.36, 22.93], [3.61, 5.12, 22.52], [6.02, 5.5, 22.53], [1.18, 4.52, 22.28], [-5.38, 5.9, 22.23], [-1.49, 4.36, 22.14], [1.81, 7.27, 21.8], [-1.41, 8.09, 21.69], [-2.68, 2.24, 21.47], [3.0, 2.97, 21.35], [-0.11, 2.31, 21.3], [-4.16, 4.27, 20.65], [-0.04, 5.91, 20.64], [0.25, 9.7, 20.61], [2.5, 5.56, 20.24], [4.89, 5.02, 20.13], [-2.49, 6.13, 20.39], [-1.66, 3.94, 19.84], [1.8, 1.31, 19.79], [1.18, 3.71, 19.72], [1.33, 7.68, 19.4], [-1.08, 7.9, 19.39], [3.76, 7.34, 19.11], [3.58, 2.83, 18.99], [-0.64, 1.95, 19.03]], "largest_force_eV_per_A": 0.065}, "run_times": ["structure search with the learned potential PET-MAD and D3 (116 atoms): 352 s on 16 vCPUs (AMD EPYC).", "r²SCAN+rVV10 relaxation of a slab in our DFT code, 7 runs (40 to 116 atoms): 33 to 429 s each on 16 vCPUs (Intel Xeon).", "r²SCAN+rVV10 single point of a slab in our DFT code, 7 runs (40 to 116 atoms): 53 to 483 s each on 16 vCPUs (Intel Xeon)."]}